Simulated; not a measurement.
{"formula": "CsK2Np3S8", "space_group": "Pc", "property": "refractive index and optical absorption", "method": {"name": "r²SCAN+rVV10 by independent particles, moved to HSE06's gap, without excitons, local fields, phonons or spin–orbit coupling", "program": "dft", "known_error": "We have no test on magnets, and in our tests on 54 other crystals with direct gaps over 1.2 eV, it missed the refractive index measured below the gap by 3% on average."}, "notes": ["Spin–orbit coupling, which is left out, splits a partly filled f shell, and may change the gap and this spectrum markedly.", "The onsets share the error of HSE06's gap. We have no test on such magnets, and in our tests on four magnetic dioxides of actinides HSE06 missed the measured gap by 0.3 eV on average.", "Coordinates of k are in the reciprocal axes of the conventional cell.", "The remaining notes are on the crystal's structure and ground state.", "A partly filled 5f shell has several states in r²SCAN, and a calculation can end in one that is up to 0.1 eV per atom above the lowest, with another gap and another ranking of the magnetic orders. An order of the 5f electrons can distort a crystal far more here than it really does: in our tests it strained a cubic one by 3.5%.", "The ground state's moments on neptunium are the spins alone, without the orbital moments that spin–orbit coupling brings. The real moments on neptunium, and their order, may be quite different, or they may vanish.", "r²SCAN puts the filled 5f levels of neptunium too high and the empty ones too low, so the real gap may be much wider than r²SCAN's.", "r²SCAN+rVV10 can choose the wrong magnetic order, or give one to a crystal that really has none."], "caution": "Some of these results are doubtful; see the notes after them.", "structure": {"cell": {"a": 8.743, "b": 8.128, "c": 14.259, "beta": 118.13}, "sites": [["Cs", "2a", 0, 0.2488, 0], ["K", "2a", 0.0829, 0.2491, 0.3782], ["K", "2a", 0.1894, 0.2482, 0.7564], ["Np", "2a", 0.582, 0.2512, 0.3791], ["Np", "2a", 0.5832, 0.4995, 0.1277], ["Np", "2a", 0.584, 0.001, 0.6284], ["S", "2a", 0.3928, 0.243, 0.6327], ["S", "2a", 0.4002, 0.482, 0.4167], ["S", "2a", 0.4051, 0.0168, 0.4214], ["S", "2a", 0.4082, 0.2465, 0.1623], ["S", "2a", 0.7556, 0.0226, 0.333], ["S", "2a", 0.759, 0.4753, 0.3365], ["S", "2a", 0.7712, 0.2414, 0.1246], ["S", "2a", 0.7728, 0.2481, 0.6]], "relaxed_in": "r²SCAN+rVV10", "starting_structure": "a calculated one from the Alexandria database"}, "values": {"refractive_index_at_long_wavelengths": 2.35, "electronic_permittivity": 5.52, "refractive_index_at_589_nm": 2.42, "refractive_index_at_589_nm_by_polarisation": {"at 40° from a": 2.18, "at 12° from c": 2.53, "along b": 2.58}, "birefringence_at_long_wavelengths": 0.386, "birefringence_at_589_nm": 0.401, "abbe_number": null, "onset_of_direct_absorption_at_1_per_μm_eV": 1.56, "onset_above_band_gap_eV": 0.15, "onset_of_direct_absorption_at_10_per_μm_eV": 1.81, "direct_absorption_at_589_nm_per_μm": 13, "efficiency_of_an_ideal_solar_cell_0.5_μm_thick_by_direct_absorption_percent": 28.1}, "ground_state": {"method": "r²SCAN+rVV10", "program": "dft", "energy_above_hull_meV_per_atom": 114, "magnetic_order": "ferromagnetic", "kind_of_order_is_decided_in_this_method": false}, "notes_on_the_results": {"notes": ["Every transition is moved up by 0.87 eV, which makes the least direct gap 1.43 eV, as in HSE06. The band gap in HSE06 is 1.41 eV, and without phonons nothing is absorbed between the two.", "The transition across r²SCAN+rVV10's least direct gap, at the zone-boundary point k = (0, 0.5, 0), is forbidden or nearly so: its Kane energy 2|p|²/m is under 0.01 eV. The first transition at that point whose mean Kane energy is 1 eV or more lies 2.72 eV higher.", "Some polarisation reaches 1 per μm at 1.54 eV, and at 1.88 eV all of them do, a spread of 0.34 eV. The first polarisation lies along b and the last perpendicular to the bc plane, 90° apart.", "Up to 8 eV, the mean ε₂, smoothed by 0.1 eV, has peaks of 3.0 at 1.9 eV, 4.6 at 5.3 eV and 4.3 at 6.4 eV.", "Light of 589 nm lies above the direct gap, so the index there is the real part of a complex one, which we haven't tested and which can change fast with the wavelength. The mean index doesn't rise from 656 nm to 486, where it is 2.49 and 2.21, so it has no Abbe number.", "Sunlight (AM1.5G) offers 32.4 mA/cm² above the band gap of 1.41 eV, of which a film 500 nm thick on a mirror, with no reflection at its front, absorbs 27.5. With only the radiative loss of a perfect absorber with that gap, a film's efficiency would be 28.1%. That is as uncertain as the absorption near the edge.", "The shift exceeds the gap that it corrects, so the strength of the absorption near the edge is uncertain. Where that absorption is strong, the index is uncertain too, even at long wavelengths. In a magnet one shift for all transitions is crude, and those within an ion's own shell, which colour many such crystals, are missing. With Np, spin–orbit coupling could lower the edge by anything from almost nothing to about 1.2 eV, and no value from this spectrum is corrected for that. If p, d or f levels of Np form a band edge, spin–orbit coupling mixes them, which can brighten a weak or forbidden transition, though not one that parity forbids, and can shrink the spread between polarisations. r²SCAN+rVV10 misplaces the f levels of Np, so the transitions from or to them are unreliable.", "The remaining notes are on the crystal's structure and ground state.", "The crystal's relaxation began in space group R3m with 14 atoms in the primitive cell, and didn't keep that symmetry.", "The magnetic order is undecided, since an order that lay near or below parallel spins in rougher runs has no final run on this structure.", "The ground state's band edges weren't searched for again with spin–orbit coupling, so its gap with that may be too wide."]}, "run_times": {"this_property": ["HSE06 single point with band energies, with its SCF unconverged, 2 runs (28 atoms, 8 k-points, bands at 4 k-points, spin-polarised): 2.8 to 6.0 min each on 32 vCPUs (Intel Xeon).", "PBEsol+U single point, 6 runs (28 atoms, 4 k-points, spin-polarised): 1.7 to 19 min each on 4 vCPUs (Intel Xeon), summing to 34 min.", "PBEsol+U search for the lowest filling of the orbitals (28 atoms, 4 k-points, spin-polarised, light settings): 12 min on 4 vCPUs (Intel Xeon).", "HSE06 single point with band energies (28 atoms, 8 k-points, bands at 4 k-points, spin-polarised): 32 min on 32 vCPUs (Intel Xeon).", "r²SCAN+rVV10 single point with independent-particle optics, with its SCF unconverged, 4 runs (28 atoms, 48 k-points, spin-polarised): from 10 min (226 empty bands) to 82 min (1 k-point for the optics, 117 empty bands) on 16 vCPUs, summing to 3.1 h.", "r²SCAN+rVV10 single point with independent-particle optics, 2 runs (28 atoms, 48 k-points, spin-polarised): 38 min (1 k-point for the optics, 117 empty bands) and 94 min (226 empty bands, k·p interpolation between the k-points) on 32 vCPUs (Intel Xeon).", "Together these used 145 vCPU-hours."]}}